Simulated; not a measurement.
{"formula": "NdCoGa", "space_group": "Pnma", "property": "electron–phonon coupling and superconductivity", "method": {"name": "An attempt at harmonic phonons and their coupling to the electrons by linear response in r²SCAN, without spin–orbit coupling, and then at the isotropic Eliashberg equations, with an assumed μ* of 0.13, the conventional value (arXiv:cond-mat/9604124), which we take at the phonons' root mean square energy", "program": "our DFT code", "known_error": "In our tests on 39 superconductors it gave 0.3 to 5.5 times the measured transition temperature, and typically 1.3 times, on 20 its λ was typically 1.5 times the value inferred from experiment, and a few metals that hardly superconduct, or don't, got transitions of up to 12 K, but no crystal in those tests has 4f moments."}, "notes": ["With an eighth of the points on the mesh for the Fermi surface, λ comes out within 1%, and the transition within 0.1 K. The full mesh's density of states is within 3% of the converged one. The phonons' own mesh wasn't refined. At q = (0.5, 0, 0), q = (0.5, 0, 0.5), q = (0.5, 0.5, 0) and q = (0.5, 0.5, 0.5) in the reciprocal axes of the cell that is given, where a distortion would double the primitive cell, the phonons are merely interpolated, so an instability there could be missed.", "The 4f moments of Nd, which would break the pairs and could remove any transition, are left out.", "The remaining notes are on the crystal's structure and ground state.", "Nd is calculated as trivalent, with its 4f electrons held in the core, so their moment and levels are left out. Its PAW file is pslibrary's, regenerated with an added f projector that was set by agreement with VASP.", "r²SCAN puts the magnetic metals Cr, Fe and Co too low in energy beside many of their compounds, so one that has been made can seem unstable, most of all where that element is among its competing phases.", "A non-collinear magnetic order, of which none was calculated, may be lower.", "r²SCAN can give a metal moments that are too large, or that the real one lacks, and can choose the wrong order."], "caution": "Some of these results are doubtful; see the notes after them.", "values": {"electron_phonon_coupling_lambda": null, "superconducting_temperature_without_4f_moments_K": null}, "structure": {"cell": {"a": 7.536, "b": 4.557, "c": 6.794}, "sites": [["Nd", "4c", 0.0352, 0.25, 0.1857], ["Co", "4c", 0.3587, 0.25, 0.9321], ["Ga", "4c", 0.187, 0.25, 0.615]], "relaxed_in": "r²SCAN", "starting_structure": "a calculated one from the Materials Project"}, "ground_state": {"method": "r²SCAN", "program": "our DFT code", "energy_above_hull_meV_per_atom": 75, "magnetic_order_without_4f_moments": "antiferromagnetic"}, "notes_on_the_results": {"notes": ["No value is given. The ground state has moments, which a run in PBEsol didn't keep, and this calculation is of the crystal without them.", "The run's numbers follow all the same. They may be far off.", "Our DFT code relaxed the crystal again in r²SCAN, where its volume is 4.4% smaller and its cell's proportions change by 2%. Linear response gave its harmonic phonons and their coupling to the electrons, on a mesh that stands for a supercell 12 Å wide. The electrons' smearing of 0.4 eV, with which the phonons were calculated, can hide a weak charge-density wave. For the sums over the Fermi surface, the phonons and their coupling were interpolated onto a much denser mesh.", "Coupling: λ = 0.37, with 0.65 states per eV per atom at r²SCAN's Fermi level. The phonons that couple have a logarithmic mean of 13.6 meV and a root mean square of 16.0 meV, so λ⟨ω²⟩ = 93 meV². That product goes inversely as the mass of the atoms that move, so it weighs light atoms most, and compares the strength of scattering only between crystals of like masses. The highest phonon is 28.2 meV.", "Phonons under 14.8 meV give half of λ. By wavevector, the 44% of the zone that couples most strongly gives half. The three lowest of the 36 branches give 18%. By the atoms that move, Nd gives 0.15, Co gives 0.11 and Ga gives 0.10.", "Transition: the isotropic Eliashberg equations give 0.11 K with an assumed repulsion of μ* = 0.13 at the phonons' root mean square energy, 0.34 K with 0.10 and none down to 0.1 K with 0.16. McMillan's formula gives 0.13 K, and Allen and Dynes's 0.13 K.", "The anisotropic equations, which let the gap vary over the Fermi surface as it can in a clean crystal, and follow the density of states away from the Fermi level, give 0.13 K. At a quarter of that temperature, the middle 90% of the states at the Fermi level have gaps of 0.013 to 0.023 meV, a spread of 54% of their mean. With a transition under 1 K, that spread is unsure, and isn't among the values.", "The coupling makes the electrons 1 + λ = 1.37 times as heavy, and with that their heat capacity over the temperature is γ = 6.28 mJ/(mol K²) per formula unit. The bands alone give a plasma energy of E = 2.7 eV and a Fermi speed of v = 0.28 × 10⁶ m/s, in the mean over directions. Without defects, the London penetration depth is then ħc√(1 + λ)/E = 87 nm. Mitrović's fit gives a superconducting gap of Δ = 0.0174 meV for the isotropic transition, and so a coherence length of ħv/(πΔ(1 + λ)) = 2450 nm.", "The remaining notes are on the crystal's structure and ground state.", "The crystal's relaxation moved far from the starting structure.", "In its magnetic order, a distortion shifts atoms by up to 0.01 Å, which is averaged out in the structure that is given."]}, "run_times": {"this_property": ["Our DFT code, r²SCAN single point (12 atoms, 54 k-points): 13 s on 4 vCPUs (Intel Xeon).", "Our DFT code, r²SCAN single point (12 atoms, 400 k-points): 9 s on 16 vCPUs (AMD EPYC).", "Our DFT code, r²SCAN relaxation (12 atoms, 168 k-points, 6 steps): 12 s on 16 vCPUs (Intel Xeon).", "Our DFT code, r²SCAN DFPT electron–phonon coupling with its ground state, Boltzmann resistivity and Eliashberg equations (12 atoms, 216 k-points, 8-point q-mesh, 4,096-point fine k- and q-mesh): 1.8 h on 60 vCPUs (Intel Xeon).", "Together these used 107 vCPU-hours."]}}